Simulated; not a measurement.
{"formula": "LaRuRhSi2", "space_group": "I-4m2", "property": "optical response and colour of a metal", "method": {"name": "r²SCAN", "program": "dft", "known_error": "In our tests on 21 metals, its reflectance near 633 nm missed the measured one by 4 percentage points in the median, but by 19 to 28 in copper, TiN and AuAl₂, and in an earlier test by 38 in VN."}, "notes": ["The spectrum is that of independent particles, without local fields or spin–orbit coupling. The free electrons' damping isn't calculated, but taken as 0.1 eV. The transitions between bands are smeared by 0.1 eV, and their lifetimes, which would smooth peaks and dips, are left out.", "A reflectance is a flat surface's at normal incidence, and the colour is that of its mirror reflection in daylight. They and ε are means over polarisations. The film is free-standing and has that mean ε, and the sunlight is AM1.5G. The sphere is far smaller than the wavelength, and a value for a range is a mean over photon energy.", "r²SCAN misplaces the f levels of La, so the transitions from or to them are unreliable.", "The lowest plasmon is taken as the first energy at which ε₁ rises through zero with an ε₂ under 2, or under 5 if that zero is sharp. The strongest peak of energy loss can lie far higher. Over 8 eV ε₁ often grazes zero, so the plasmon can be many eV wide, and another zero could have counted. Its energy hasn't been tested against measurement."], "values": {"unscreened_plasma_energy_of_free_electrons_eV": 4.24, "least_unscreened_plasma_energy_over_polarisations_eV": 3.39, "polarisation_of_plasmon_and_onset": "along c", "lowest_plasmon_eV": 15.33, "interband_onset_eV": null, "reflectance_percent": {"450 nm": 41, "550 nm": 47, "633 nm": 48, "650 nm": 48}, "permittivity_at_633_nm": {"ε1": 3.6, "ε2": 17}, "interband_ε2": {"0.5 eV": 21, "0.75 eV": 26, "1 eV": 22, "1.25 eV": 15, "1.5 eV": 15, "2 eV": 17, "3 eV": 10, "5 eV": 9.0}, "colour_CIELAB": {"L*": 74, "a*": -1, "b*": 5, "C*": 5}, "sunlight_absorbed_by_an_opaque_piece_percent": 49, "daylight_through_a_10_nm_film_percent": 29, "width_of_hyperbolic_range_eV": 0.0, "absorption_of_a_small_sphere_in_water_um2_per_um3": {"400 to 700 nm": 17, "700 to 1350 nm": 7.3}, "mean_interband_ε2_from_800_to_2500_nm": 20}, "structure": {"cell": {"a": 4.176, "c": 10.173}, "sites": [["La", "2a", 0, 0, 0], ["Ru", "2c", 0, 0.5, 0.25], ["Rh", "2d", 0, 0.5, 0.75], ["Si", "4e", 0, 0, 0.3642]], "relaxed_in": "r²SCAN", "starting_structure": "a calculated one from the Open Quantum Materials Database"}, "ground_state": {"method": "r²SCAN", "program": "dft", "energy_above_hull_meV_per_atom": 0, "magnetic_order": "none"}, "notes_on_the_results": {"notes": ["The free electrons' plasma energy is 4.24 eV (3.4 across c and 5.6 along c). The plasmon is given for light polarised along c, where the crystal conducts best. That polarisation's ε₁ first rises through zero at 1.64 eV, but with an ε₂ of 8.5 that is too damped to count as a plasmon. The lowest zero that is sharp, or has little loss, is the plasmon at 15.33 eV.", "Up to 8 eV, the mean ε₂ of the transitions between bands has local peaks of 26 at 0.8 eV, 17 at 1.8 eV and 8.5 at 6.9 eV. For light polarised along c, the ε₂ of the transitions between bands is already over 1 at 0.3 eV, the lowest energy that is looked at, so no onset is given. A clear window, in which it stays under 1 just above the plasmon, is looked for only where the plasmon lies under 5 eV.", "At 633 nm, depending on the polarisation, it reflects 51% across c and 41% along c, a contrast of 9 points by the unrounded values.", "The absorption of a small sphere of it in water has no strong, clear peak between 0.5 and 5 eV, but rises to 44 μm² per μm³ by 5 eV. The sphere's plasmon needs ε₁ near −3.5 and a small ε₂.", "From 0.52 eV to 1.63 eV, ε₁ is negative for one polarisation and positive for another, and that is the widest of several such stretches. But to count as hyperbolic it has to be larger in size than ε₂ in both, and no such range is 0.05 eV wide. Within that stretch it comes nearest at 1.50 eV, where ε is 8.9 + 19i across c and −3.4 + 7.4i along c."]}, "run_times": {"this_property": ["r²SCAN single point with independent-particle optics (5 atoms, 864 k-points, 49 empty bands): 13 min on 4 vCPUs (AMD EPYC)."]}}